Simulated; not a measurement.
{"series": "A molecule breaks one of a surface atom's bonds (the etchant: HF; the surface: Ge(110), with one H on each top Ge atom; the site: 1; the bond: to *Ge (a back bond); the atom's end groups: F₂; the atom's bonds to the solid: 2; the earlier steps: 1 × HF)", "what_changes": "the proton's relay", "about": "These values are gathered from the members' own records, and the series may have further members that aren't given here. A pair of members is compared in the methods that have both. The methods disagree on it if two put it in opposite orders, each by more than any stated margin, and it's otherwise too close to tell if one is within that margin. Signs are counted likewise. A percentage is null where the mean size is within the margin. Agreement between methods doesn't show that they're right.", "quantities": [{"quantity": "the barrier from the lowest earlier minimum on the surface to the saddle, in eV", "methods_and_checks": ["Plane-wave PAW DFT on slabs in VASP 6.6.1, with no zero-point terms. A learned potential proposed the structures, r²SCAN+rVV10 converged them, and any other method is a single point on those. Where 17 saddles from the same search were set against experiments, mostly for small molecules on silicon and metals, r²SCAN+rVV10's energy from the gas was off by 0.38 eV on average (70% of their mean size), and too low in 16. Against seven measured activation energies of eliminations from silanes, halodisilanes and germanes in the gas, r²SCAN+rVV10 with zero-point terms was off by 0.18 eV on average (8%), and missed our mark on the changes between like reactions (0.28 eV off, or about 100% of their mean size). On those molecules ωB97M-V (7%) and CCSD(T) (5%) met our marks. The highest step of one atom's removal didn't predict the measured activation energies of eight whole etches of Si and SiO₂, and missed our mark. Three of those, all by halogens or their atoms, had a stage for which no path to a stable product was found, and the other five were off by 0.8 eV on average (about 80%). These checks, and any counts of repeated searches, are from calculations in our DFT code, another code. The quickest 26 of 28 steps that were searched afresh in both codes had the same sort of outcome, though in one a search found only a part of the path. Their r²SCAN+rVV10 barriers and other energies differed by a mean 0.018 eV (under 2%), and by at most 0.05 eV but for two reaction energies (0.13 and 0.28 eV), whose searches probably found different products. The other 2 weren't compared. RPBE has no dispersion term, so can put a state that dispersion binds, as it does a large adsorbed molecule, far too high. The methods' agreement is therefore also counted without it. A value “on a cluster” is a hybrid's on the slab, corrected to the named method on a cluster that is cut from it, and so isn't independent of that hybrid's."], "members": [{"member": "HF", "note": "Its own record lists a doubt. On its path the second molecule reacts by itself, and relays no proton, and the first only takes its place afterwards. Earlier steps pressed their atoms into a tight place, and the value includes the relief of any strain there.", "r²SCAN+rVV10": 1.67, "HSE06-D3(BJ)": 1.85, "rev-vdW-DF2": 1.59, "RPBE": 1.66, "ωB97M-V on a cluster": 1.93}, {"member": "H₂O", "note": "Other bonds changed too, so its value isn't this step's. Earlier steps pressed their atoms into a tight place, and the value includes the relief of any strain there."}, {"member": "none", "note": "Its own record lists a doubt. Earlier steps pressed their atoms into a tight place, and the value includes the relief of any strain there.", "r²SCAN+rVV10": 1.52, "HSE06-D3(BJ)": 1.66, "rev-vdW-DF2": 1.42, "RPBE": 1.45, "ωB97M-V on a cluster": 1.81}], "agreement": {"margin": 0.03, "all methods but RPBE and ωB97M-V on a cluster": {"on_each_member's_sign": {"agree": 2, "disagree": 0}, "on_each_pair's_order": {"agree": 1, "disagree": 0}}, "all methods": {"on_each_member's_sign": {"agree": 2, "disagree": 0}, "on_each_pair's_order": {"agree": 1, "disagree": 0}}, "HSE06-D3(BJ) against r²SCAN+rVV10": {"on_each_member's_sign": {"agree": 2, "disagree": 0}, "on_each_pair's_order": {"agree": 1, "disagree": 0}, "mean_difference": 0.16, "mean_absolute_difference_as_percent_of_the_mean_size": 10.0, "mean_absolute_difference_in_changes_between_members_as_percent_of_their_mean_size": 26.7}, "rev-vdW-DF2 against r²SCAN+rVV10": {"on_each_member's_sign": {"agree": 2, "disagree": 0}, "on_each_pair's_order": {"agree": 1, "disagree": 0}, "mean_difference": -0.09, "mean_absolute_difference_as_percent_of_the_mean_size": 5.6, "mean_absolute_difference_in_changes_between_members_as_percent_of_their_mean_size": 13.3}, "RPBE against r²SCAN+rVV10": {"on_each_member's_sign": {"agree": 2, "disagree": 0}, "on_each_pair's_order": {"agree": 1, "disagree": 0}, "mean_difference": -0.04, "mean_absolute_difference_as_percent_of_the_mean_size": 2.5, "mean_absolute_difference_in_changes_between_members_as_percent_of_their_mean_size": 40.0}, "ωB97M-V on a cluster against r²SCAN+rVV10": {"on_each_member's_sign": {"agree": 2, "disagree": 0}, "on_each_pair's_order": {"agree": 1, "disagree": 0}, "mean_difference": 0.275, "mean_absolute_difference_as_percent_of_the_mean_size": 17.2, "mean_absolute_difference_in_changes_between_members_as_percent_of_their_mean_size": 20.0}}}, {"quantity": "the largest rise on the whole way from the reactants to the products, any desorption included, in eV", "methods_and_checks": ["Plane-wave PAW DFT on slabs in VASP 6.6.1, with no zero-point terms. A learned potential proposed the structures, r²SCAN+rVV10 converged them, and any other method is a single point on those. Where 17 saddles from the same search were set against experiments, mostly for small molecules on silicon and metals, r²SCAN+rVV10's energy from the gas was off by 0.38 eV on average (70% of their mean size), and too low in 16. Against seven measured activation energies of eliminations from silanes, halodisilanes and germanes in the gas, r²SCAN+rVV10 with zero-point terms was off by 0.18 eV on average (8%), and missed our mark on the changes between like reactions (0.28 eV off, or about 100% of their mean size). On those molecules ωB97M-V (7%) and CCSD(T) (5%) met our marks. The highest step of one atom's removal didn't predict the measured activation energies of eight whole etches of Si and SiO₂, and missed our mark. Three of those, all by halogens or their atoms, had a stage for which no path to a stable product was found, and the other five were off by 0.8 eV on average (about 80%). These checks, and any counts of repeated searches, are from calculations in our DFT code, another code. The quickest 26 of 28 steps that were searched afresh in both codes had the same sort of outcome, though in one a search found only a part of the path. Their r²SCAN+rVV10 barriers and other energies differed by a mean 0.018 eV (under 2%), and by at most 0.05 eV but for two reaction energies (0.13 and 0.28 eV), whose searches probably found different products. The other 2 weren't compared. RPBE has no dispersion term, so can put a state that dispersion binds, as it does a large adsorbed molecule, far too high. The methods' agreement is therefore also counted without it. A value “on a cluster” is a hybrid's on the slab, corrected to the named method on a cluster that is cut from it, and so isn't independent of that hybrid's."], "members": [{"member": "HF", "note": "Its own record lists a doubt. On its path the second molecule reacts by itself, and relays no proton, and the first only takes its place afterwards. Earlier steps pressed their atoms into a tight place, and the value includes the relief of any strain there.", "r²SCAN+rVV10": 1.67, "HSE06-D3(BJ)": 1.85, "rev-vdW-DF2": 1.59, "RPBE": 1.66, "ωB97M-V on a cluster": 1.93}, {"member": "H₂O", "note": "Other bonds changed too, so its value isn't this step's. Earlier steps pressed their atoms into a tight place, and the value includes the relief of any strain there."}, {"member": "none", "note": "Its own record lists a doubt. Earlier steps pressed their atoms into a tight place, and the value includes the relief of any strain there.", "r²SCAN+rVV10": 1.52, "HSE06-D3(BJ)": 1.66, "rev-vdW-DF2": 1.42, "RPBE": 1.45, "ωB97M-V on a cluster": 1.81}], "agreement": {"margin": 0.03, "all methods but RPBE and ωB97M-V on a cluster": {"on_each_member's_sign": {"agree": 2, "disagree": 0}, "on_each_pair's_order": {"agree": 1, "disagree": 0}}, "all methods": {"on_each_member's_sign": {"agree": 2, "disagree": 0}, "on_each_pair's_order": {"agree": 1, "disagree": 0}}, "HSE06-D3(BJ) against r²SCAN+rVV10": {"on_each_member's_sign": {"agree": 2, "disagree": 0}, "on_each_pair's_order": {"agree": 1, "disagree": 0}, "mean_difference": 0.16, "mean_absolute_difference_as_percent_of_the_mean_size": 10.0, "mean_absolute_difference_in_changes_between_members_as_percent_of_their_mean_size": 26.7}, "rev-vdW-DF2 against r²SCAN+rVV10": {"on_each_member's_sign": {"agree": 2, "disagree": 0}, "on_each_pair's_order": {"agree": 1, "disagree": 0}, "mean_difference": -0.09, "mean_absolute_difference_as_percent_of_the_mean_size": 5.6, "mean_absolute_difference_in_changes_between_members_as_percent_of_their_mean_size": 13.3}, "RPBE against r²SCAN+rVV10": {"on_each_member's_sign": {"agree": 2, "disagree": 0}, "on_each_pair's_order": {"agree": 1, "disagree": 0}, "mean_difference": -0.04, "mean_absolute_difference_as_percent_of_the_mean_size": 2.5, "mean_absolute_difference_in_changes_between_members_as_percent_of_their_mean_size": 40.0}, "ωB97M-V on a cluster against r²SCAN+rVV10": {"on_each_member's_sign": {"agree": 2, "disagree": 0}, "on_each_pair's_order": {"agree": 1, "disagree": 0}, "mean_difference": 0.275, "mean_absolute_difference_as_percent_of_the_mean_size": 17.2, "mean_absolute_difference_in_changes_between_members_as_percent_of_their_mean_size": 20.0}}}, {"quantity": "the saddle's energy from the gas, in eV", "methods_and_checks": ["Plane-wave PAW DFT on slabs in VASP 6.6.1, with no zero-point terms. A learned potential proposed the structures, r²SCAN+rVV10 converged them, and any other method is a single point on those. Where 17 saddles from the same search were set against experiments, mostly for small molecules on silicon and metals, r²SCAN+rVV10's energy from the gas was off by 0.38 eV on average (70% of their mean size), and too low in 16. Against seven measured activation energies of eliminations from silanes, halodisilanes and germanes in the gas, r²SCAN+rVV10 with zero-point terms was off by 0.18 eV on average (8%), and missed our mark on the changes between like reactions (0.28 eV off, or about 100% of their mean size). On those molecules ωB97M-V (7%) and CCSD(T) (5%) met our marks. The highest step of one atom's removal didn't predict the measured activation energies of eight whole etches of Si and SiO₂, and missed our mark. Three of those, all by halogens or their atoms, had a stage for which no path to a stable product was found, and the other five were off by 0.8 eV on average (about 80%). These checks, and any counts of repeated searches, are from calculations in our DFT code, another code. The quickest 26 of 28 steps that were searched afresh in both codes had the same sort of outcome, though in one a search found only a part of the path. Their r²SCAN+rVV10 barriers and other energies differed by a mean 0.018 eV (under 2%), and by at most 0.05 eV but for two reaction energies (0.13 and 0.28 eV), whose searches probably found different products. The other 2 weren't compared. RPBE has no dispersion term, so can put a state that dispersion binds, as it does a large adsorbed molecule, far too high. The methods' agreement is therefore also counted without it. A value “on a cluster” is a hybrid's on the slab, corrected to the named method on a cluster that is cut from it, and so isn't independent of that hybrid's."], "members": [{"member": "HF", "note": "Its own record lists a doubt. On its path the second molecule reacts by itself, and relays no proton, and the first only takes its place afterwards. Earlier steps pressed their atoms into a tight place, and the value includes the relief of any strain there.", "r²SCAN+rVV10": 0.72, "HSE06-D3(BJ)": 1.0, "rev-vdW-DF2": 0.72, "RPBE": 1.19, "ωB97M-V on a cluster": 1.19}, {"member": "H₂O", "note": "Other bonds changed too, so its value isn't this step's. Earlier steps pressed their atoms into a tight place, and the value includes the relief of any strain there."}, {"member": "none", "note": "Its own record lists a doubt. Earlier steps pressed their atoms into a tight place, and the value includes the relief of any strain there.", "r²SCAN+rVV10": 1.11, "HSE06-D3(BJ)": 1.31, "rev-vdW-DF2": 1.05, "RPBE": 1.28, "ωB97M-V on a cluster": 1.48}], "agreement": {"margin": 0.03, "all methods but RPBE and ωB97M-V on a cluster": {"on_each_member's_sign": {"agree": 2, "disagree": 0}, "on_each_pair's_order": {"agree": 1, "disagree": 0}}, "all methods": {"on_each_member's_sign": {"agree": 2, "disagree": 0}, "on_each_pair's_order": {"agree": 1, "disagree": 0}}, "HSE06-D3(BJ) against r²SCAN+rVV10": {"on_each_member's_sign": {"agree": 2, "disagree": 0}, "on_each_pair's_order": {"agree": 1, "disagree": 0}, "mean_difference": 0.24, "mean_absolute_difference_as_percent_of_the_mean_size": 26.2, "mean_absolute_difference_in_changes_between_members_as_percent_of_their_mean_size": 20.5}, "rev-vdW-DF2 against r²SCAN+rVV10": {"on_each_member's_sign": {"agree": 2, "disagree": 0}, "on_each_pair's_order": {"agree": 1, "disagree": 0}, "mean_difference": -0.03, "mean_absolute_difference_as_percent_of_the_mean_size": 3.3, "mean_absolute_difference_in_changes_between_members_as_percent_of_their_mean_size": 15.4}, "RPBE against r²SCAN+rVV10": {"on_each_member's_sign": {"agree": 2, "disagree": 0}, "on_each_pair's_order": {"agree": 1, "disagree": 0}, "mean_difference": 0.32, "mean_absolute_difference_as_percent_of_the_mean_size": 35.0, "mean_absolute_difference_in_changes_between_members_as_percent_of_their_mean_size": 76.9}, "ωB97M-V on a cluster against r²SCAN+rVV10": {"on_each_member's_sign": {"agree": 2, "disagree": 0}, "on_each_pair's_order": {"agree": 1, "disagree": 0}, "mean_difference": 0.42, "mean_absolute_difference_as_percent_of_the_mean_size": 45.9, "mean_absolute_difference_in_changes_between_members_as_percent_of_their_mean_size": 25.6}}}, {"quantity": "the adsorption energy, in eV", "methods_and_checks": ["Plane-wave PAW DFT on slabs in VASP 6.6.1, with no zero-point terms. A learned potential proposed the structures, r²SCAN+rVV10 converged them, and any other method is a single point on those. Where 17 saddles from the same search were set against experiments, mostly for small molecules on silicon and metals, r²SCAN+rVV10's energy from the gas was off by 0.38 eV on average (70% of their mean size), and too low in 16. Against seven measured activation energies of eliminations from silanes, halodisilanes and germanes in the gas, r²SCAN+rVV10 with zero-point terms was off by 0.18 eV on average (8%), and missed our mark on the changes between like reactions (0.28 eV off, or about 100% of their mean size). On those molecules ωB97M-V (7%) and CCSD(T) (5%) met our marks. The highest step of one atom's removal didn't predict the measured activation energies of eight whole etches of Si and SiO₂, and missed our mark. Three of those, all by halogens or their atoms, had a stage for which no path to a stable product was found, and the other five were off by 0.8 eV on average (about 80%). These checks, and any counts of repeated searches, are from calculations in our DFT code, another code. The quickest 26 of 28 steps that were searched afresh in both codes had the same sort of outcome, though in one a search found only a part of the path. Their r²SCAN+rVV10 barriers and other energies differed by a mean 0.018 eV (under 2%), and by at most 0.05 eV but for two reaction energies (0.13 and 0.28 eV), whose searches probably found different products. The other 2 weren't compared. RPBE has no dispersion term, so can put a state that dispersion binds, as it does a large adsorbed molecule, far too high. The methods' agreement is therefore also counted without it. A value “on a cluster” is a hybrid's on the slab, corrected to the named method on a cluster that is cut from it, and so isn't independent of that hybrid's."], "members": [{"member": "HF", "note": "Its own record lists a doubt. On its path the second molecule reacts by itself, and relays no proton, and the first only takes its place afterwards. Earlier steps pressed their atoms into a tight place, and the value includes the relief of any strain there.", "r²SCAN+rVV10": -0.95, "HSE06-D3(BJ)": -0.84, "rev-vdW-DF2": -0.87, "RPBE": -0.47, "ωB97M-V on a cluster": -0.74}, {"member": "H₂O", "note": "Its own record lists a doubt. Earlier steps pressed their atoms into a tight place, and the value includes the relief of any strain there.", "r²SCAN+rVV10": -1.05, "HSE06-D3(BJ)": -0.94, "rev-vdW-DF2": -0.95, "RPBE": -0.46, "ωB97M-V on a cluster": -0.83}, {"member": "none", "note": "Its own record lists a doubt. Earlier steps pressed their atoms into a tight place, and the value includes the relief of any strain there.", "r²SCAN+rVV10": -0.41, "HSE06-D3(BJ)": -0.36, "rev-vdW-DF2": -0.37, "RPBE": -0.18, "ωB97M-V on a cluster": -0.34}], "agreement": {"margin": 0.03, "all methods but RPBE and ωB97M-V on a cluster": {"on_each_member's_sign": {"agree": 3, "disagree": 0}, "on_each_pair's_order": {"agree": 3, "disagree": 0}}, "all methods": {"on_each_member's_sign": {"agree": 3, "disagree": 0}, "on_each_pair's_order": {"agree": 2, "disagree": 0, "too_close_to_tell": 1}}, "HSE06-D3(BJ) against r²SCAN+rVV10": {"on_each_member's_sign": {"agree": 3, "disagree": 0}, "on_each_pair's_order": {"agree": 3, "disagree": 0}, "mean_difference": 0.09, "mean_absolute_difference_as_percent_of_the_mean_size": 11.2, "mean_absolute_difference_in_changes_between_members_as_percent_of_their_mean_size": 9.4}, "rev-vdW-DF2 against r²SCAN+rVV10": {"on_each_member's_sign": {"agree": 3, "disagree": 0}, "on_each_pair's_order": {"agree": 3, "disagree": 0}, "mean_difference": 0.0733, "mean_absolute_difference_as_percent_of_the_mean_size": 9.1, "mean_absolute_difference_in_changes_between_members_as_percent_of_their_mean_size": 9.4}, "RPBE against r²SCAN+rVV10": {"on_each_member's_sign": {"agree": 3, "disagree": 0}, "on_each_pair's_order": {"agree": 2, "disagree": 0, "too_close_to_tell": 1}, "mean_difference": 0.433, "mean_absolute_difference_as_percent_of_the_mean_size": 53.9, "mean_absolute_difference_in_changes_between_members_as_percent_of_their_mean_size": 56.3}, "ωB97M-V on a cluster against r²SCAN+rVV10": {"on_each_member's_sign": {"agree": 3, "disagree": 0}, "on_each_pair's_order": {"agree": 3, "disagree": 0}, "mean_difference": 0.167, "mean_absolute_difference_as_percent_of_the_mean_size": 20.7, "mean_absolute_difference_in_changes_between_members_as_percent_of_their_mean_size": 23.4}}}, {"quantity": "the reaction energy, in eV", "methods_and_checks": ["Plane-wave PAW DFT on slabs in VASP 6.6.1, with no zero-point terms. A learned potential proposed the structures, r²SCAN+rVV10 converged them, and any other method is a single point on those. Where 17 saddles from the same search were set against experiments, mostly for small molecules on silicon and metals, r²SCAN+rVV10's energy from the gas was off by 0.38 eV on average (70% of their mean size), and too low in 16. Against seven measured activation energies of eliminations from silanes, halodisilanes and germanes in the gas, r²SCAN+rVV10 with zero-point terms was off by 0.18 eV on average (8%), and missed our mark on the changes between like reactions (0.28 eV off, or about 100% of their mean size). On those molecules ωB97M-V (7%) and CCSD(T) (5%) met our marks. The highest step of one atom's removal didn't predict the measured activation energies of eight whole etches of Si and SiO₂, and missed our mark. Three of those, all by halogens or their atoms, had a stage for which no path to a stable product was found, and the other five were off by 0.8 eV on average (about 80%). These checks, and any counts of repeated searches, are from calculations in our DFT code, another code. The quickest 26 of 28 steps that were searched afresh in both codes had the same sort of outcome, though in one a search found only a part of the path. Their r²SCAN+rVV10 barriers and other energies differed by a mean 0.018 eV (under 2%), and by at most 0.05 eV but for two reaction energies (0.13 and 0.28 eV), whose searches probably found different products. The other 2 weren't compared. RPBE has no dispersion term, so can put a state that dispersion binds, as it does a large adsorbed molecule, far too high. The methods' agreement is therefore also counted without it. A value “on a cluster” is a hybrid's on the slab, corrected to the named method on a cluster that is cut from it, and so isn't independent of that hybrid's. A relay comes back unchanged, so it can't change this energy. Any differences here only show which forms of the surface and the product each case's search found."], "members": [{"member": "HF", "note": "Its own record lists a doubt. On its path the second molecule reacts by itself, and relays no proton, and the first only takes its place afterwards. Earlier steps pressed their atoms into a tight place, and the value includes the relief of any strain there.", "r²SCAN+rVV10": -0.56, "HSE06-D3(BJ)": -0.44, "rev-vdW-DF2": -0.48, "RPBE": -0.59, "ωB97M-V on a cluster": -0.58}, {"member": "H₂O", "note": "Its own record lists a doubt. Earlier steps pressed their atoms into a tight place, and the value includes the relief of any strain there. It's to the lowest product found.", "r²SCAN+rVV10": -0.56, "HSE06-D3(BJ)": -0.44, "rev-vdW-DF2": -0.49, "RPBE": -0.59}, {"member": "none", "note": "Its own record lists a doubt. Earlier steps pressed their atoms into a tight place, and the value includes the relief of any strain there.", "r²SCAN+rVV10": -0.56, "HSE06-D3(BJ)": -0.44, "rev-vdW-DF2": -0.48, "RPBE": -0.59, "ωB97M-V on a cluster": -0.57}], "agreement": {"margin": 0.03, "all methods but RPBE and ωB97M-V on a cluster": {"on_each_member's_sign": {"agree": 3, "disagree": 0}, "on_each_pair's_order": {"agree": 0, "disagree": 0, "too_close_to_tell": 3}}, "all methods": {"on_each_member's_sign": {"agree": 3, "disagree": 0}, "on_each_pair's_order": {"agree": 0, "disagree": 0, "too_close_to_tell": 3}}, "HSE06-D3(BJ) against r²SCAN+rVV10": {"on_each_member's_sign": {"agree": 3, "disagree": 0}, "on_each_pair's_order": {"agree": 0, "disagree": 0, "too_close_to_tell": 3}, "mean_difference": 0.12, "mean_absolute_difference_as_percent_of_the_mean_size": 21.4, "mean_absolute_difference_in_changes_between_members_as_percent_of_their_mean_size": null}, "rev-vdW-DF2 against r²SCAN+rVV10": {"on_each_member's_sign": {"agree": 3, "disagree": 0}, "on_each_pair's_order": {"agree": 0, "disagree": 0, "too_close_to_tell": 3}, "mean_difference": 0.0767, "mean_absolute_difference_as_percent_of_the_mean_size": 13.7, "mean_absolute_difference_in_changes_between_members_as_percent_of_their_mean_size": null}, "RPBE against r²SCAN+rVV10": {"on_each_member's_sign": {"agree": 3, "disagree": 0}, "on_each_pair's_order": {"agree": 0, "disagree": 0, "too_close_to_tell": 3}, "mean_difference": -0.03, "mean_absolute_difference_as_percent_of_the_mean_size": 5.4, "mean_absolute_difference_in_changes_between_members_as_percent_of_their_mean_size": null}, "ωB97M-V on a cluster against r²SCAN+rVV10": {"on_each_member's_sign": {"agree": 2, "disagree": 0}, "on_each_pair's_order": {"agree": 0, "disagree": 0, "too_close_to_tell": 1}, "mean_difference": -0.015, "mean_absolute_difference_as_percent_of_the_mean_size": 2.7, "mean_absolute_difference_in_changes_between_members_as_percent_of_their_mean_size": null}}}]}